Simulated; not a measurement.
{"material": "AuSn on ZnO(0001)", "family": "contacts to zinc oxide and gallium oxide", "design": {"semiconductor": "ZnO", "face": "(0001)", "contact": "AuSn"}, "name": "AuSn on ZnO(0001)", "semiconductor": "ZnO", "semiconductor_face": "(0001)", "contact": "AuSn", "contact_structure": "relaxed from COD 1510301", "contact_space_group": "P6_3/mmc", "spin": "none, so any magnetic order is left out", "terminating_element": null, "segregated_element": null, "method": "Periodic cells of alternating semiconductor and contact, each with two interfaces and its own orientation of the contact, which takes the strain. The learned potential PET-MAD chose each cell's endings and arrangement. Our DFT code then relaxed all but the semiconductor's middle in r²SCAN (PAW, 480 eV). A barrier joins r²SCAN's Fermi level to the bulk's HSE06 band edges through the electrostatic potential in that middle, with spin–orbit coupling in the valence edge. It is the named face's, and the interface energy is the mean of that face's and the opposite one's. The interface energy is against the bulk semiconductor and the strained contact, whose strain energy is the learned potential's, at the chemical potentials given, which are in the middle of any range that is left free, and against the pure element for any added atoms. That with no reservoir has each cell at the potentials that favour it least, of those that the two crystals allow. A relaxation has settled once its forces are under 0.12 eV/Å and the next step promises under 0.03 eV, or once they are under 0.35 eV/Å and two steps have gained under 0.03 eV.", "check_against_measurements": {"summary": "This method failed its comparison with measurements on such contacts. Against published electron barriers of 28 contacts on ZnO and β-Ga₂O₃, it was 0.57 eV off (root mean square), and 0.28 eV too low on average. The difference between two contacts was 0.75 eV off, which is worse than the 0.25 eV of predicting none, as it makes barriers vary with the metal far more than measured ones do. Compounds and interface energies are unchecked. That comparison came before the search was made to favour stoichiometric faces, and a rerun of most of its cases was still worse than predicting none. The calculated gaps of ZnO and β-Ga₂O₃ are only 2.50 and 4.19 eV, against a measured 3.35 (as quoted in Allen's thesis, University of Canterbury, 2008) and 4.88 (as quoted by Mock et al., Physical Review B 96, 245205, 2017), so hole barriers are probably too low. So these values are this method's, and aren't known to be a real contact's.", "properties": {}}, "notes": ["on this polar face the barrier is rough, as the potential's slope in the semiconductor's middle is followed in a straight line to the face", "every interface is clean and at 0 K; the search lets the outer 3 to 4 Å of each crystal mix, which for a reactive metal can take up most or all of the contact, as that may be only 11 Å thick", "the search is short and can miss the lowest arrangement, and the barriers have no image lowering or band bending", "the k-mesh is shifted to leave out the zone's centre, so states at a band's very edge aren't sampled; a negative barrier means that the Fermi level lies in the band, and its size is rough", "VASP supplied the band edges' small steps from the k-mesh to the true extrema, and the spin–orbit shift", "in choosing the cells, any more or less O than a stoichiometric face has was priced at whichever end of the semiconductor's range of chemical potentials favours it least", "the search could add or remove outer atoms, so the element that meets the contact needn't be the one that usually ends this face"], "caution": "Some of these results are doubtful; see the notes after them.", "electron_barrier_eV": -0.09, "hole_barrier_eV": 2.59, "hse06_band_gap_eV": 2.5, "interface_energy_J_per_m2": 0.99, "interface_energy_with_no_reservoir_J_per_m2": 1.08, "values_are": "means over the cells", "cells_without_a_result": 0, "barrier_standard_error_eV": 0.19, "barrier_standard_error_is": "from the 0.27 eV by which such a contact's cells usually scatter", "chemical_potentials_against_the_elements_eV": {"Zn": -1.64, "O": -1.64, "Au": -0.19, "Sn": -0.19}, "cells": [{"contact_face": "(0001)", "contact_strains_percent": [-1.6, -1.6], "area_angstrom2": 63.6, "formula": "Au16O63Sn20Zn63", "electron_barrier_eV": -0.2, "hole_barrier_eV": 2.7, "interface_energy_J_per_m2": 0.86, "rough_electron_barrier_at_the_opposite_face_eV": 0.21, "k_mesh": [4, 4, 1], "largest_force_eV_per_angstrom": 0.055, "relaxation_settled": true, "thickest_mixed_layer_angstrom": 0.0, "contact_atoms": 36, "contact_atoms_over_3.6_angstrom_from_the_semiconductors": 24, "structure_from_the_learned_potential": {"lattice_angstrom": [[-1.619, 8.415, 0.0], [-6.478, -5.61, 0.0], [-1.324, 0.344, 37.227]], "species": ["Sn", "Sn", "Sn", "Sn", "Au", "Au", "Au", "Au", "Sn", "Sn", "Sn", "Sn", "O", "O", "O", "O", "O", "O", "O", "Zn", "Zn", "Zn", "Zn", "Zn", "Zn", "Zn", "O", "O", "O", "O", "O", "O", "O", "Zn", "Zn", "Zn", "Zn", "Zn", "Zn", "Zn", "O", "O", "O", "O", "O", "O", "O", "Zn", "Zn", "Zn", "Zn", "Zn", "Zn", "Zn", "O", "O", "O", "O", "O", "O", "O", "Zn", "Zn", "Zn", "Zn", "Zn", "Zn", "Zn", "O", "O", "O", "O", "O", "O", "O", "Zn", "Zn", "Zn", "Zn", "Zn", "Zn", "Zn", "O", "O", "O", "O", "O", "O", "O", "Zn", "Zn", "Zn", "Zn", "Zn", "Zn", "Zn", "O", "O", "O", "O", "O", "O", "O", "Zn", "Zn", "Zn", "Zn", "Zn", "Zn", "Zn", "O", "O", "O", "O", "O", "O", "O", "Zn", "Zn", "Zn", "Zn", "Zn", "Zn", "Zn", "O", "O", "O", "Zn", "O", "O", "O", "Zn", "Zn", "O", "Zn", "Zn", "Zn", "Zn", "Sn", "Sn", "Sn", "Sn", "Au", "Au", "Au", "Au", "Sn", "Sn", "Sn", "Sn", "Au", "Au", "Au", "Au", "Sn", "Sn", "Sn", "Sn", "Au", "Au", "Au", "Au"], "cartesian_positions_angstrom": [[-8.123, 2.796, -15.633], [-7.338, -1.398, -15.54], [-4.003, 1.455, -15.549], [-4.831, 5.556, -15.569], [-4.857, -0.929, -14.172], [-1.576, 1.967, -13.924], [-2.547, 6.054, -13.929], [-5.599, 3.188, -13.942], [-5.487, -3.246, -12.92], [-6.55, 0.779, -12.918], [-2.538, -0.333, -12.911], [-3.242, 3.732, -12.307], [-3.144, -0.092, -10.84], [-4.987, -2.841, -10.844], [-6.445, 0.134, -10.845], [-1.778, 2.935, -10.738], [0.0, -0.003, -10.696], [-3.272, 5.408, -10.739], [-4.664, 2.88, -10.736], [-4.861, -0.934, -10.241], [-6.682, -3.775, -10.156], [-1.52, 4.764, -10.027], [-4.984, 4.721, -10.027], [-3.212, 1.738, -10.024], [-6.402, 2.065, -10.153], [-1.49, -1.098, -10.152], [-4.859, -0.934, -8.261], [-6.514, -3.724, -8.184], [-1.584, 4.701, -8.093], [-3.235, 1.829, -8.093], [-4.896, 4.694, -8.095], [-6.443, 1.896, -8.183], [-1.614, -0.976, -8.18], [-4.847, 2.809, -7.481], [-3.241, 5.597, -7.481], [-4.919, -2.779, -7.512], [-6.477, -5.61, -7.557], [-6.427, 0.04, -7.512], [-1.627, 2.814, -7.482], [-3.232, -0.065, -7.512], [-4.871, -2.796, -5.55], [-6.466, 0.009, -5.55], [-3.239, -0.013, -5.55], [-4.858, 2.808, -5.524], [-0.001, 0.002, -5.577], [-1.623, 2.807, -5.524], [-3.238, 5.609, -5.523], [-6.481, -3.749, -4.9], [-1.61, 4.68, -4.898], [-4.86, -0.934, -4.891], [-6.487, 1.878, -4.9], [-1.61, -0.932, -4.9], [-3.241, 1.858, -4.899], [-4.868, 4.683, -4.899], [-6.478, -3.74, -2.929], [-1.619, 4.675, -2.929], [-4.858, -0.935, -2.929], [-6.478, 1.87, -2.929], [-1.619, -0.935, -2.929], [-3.239, 1.87, -2.929], [-4.858, 4.675, -2.929], [-4.858, -2.805, -2.296], [-6.478, 0.0, -2.296], [-3.239, 0.0, -2.296], [-4.858, 2.805, -2.296], [0.0, 0.0, -2.296], [-1.619, 2.805, -2.296], [-3.239, 5.61, -2.296], [-4.858, -2.805, -0.316], [-6.478, 0.0, -0.316], [-3.239, 0.0, -0.316], [-4.858, 2.805, -0.316], [0.0, 0.0, -0.316], [-1.619, 2.805, -0.316], [-3.239, 5.61, -0.316], [-6.478, -3.74, 0.316], [-1.619, 4.675, 0.316], [-4.858, -0.935, 0.316], [-6.478, 1.87, 0.316], [-1.619, -0.935, 0.316], [-3.239, 1.87, 0.316], [-4.858, 4.675, 0.316], [-6.478, -3.74, 2.296], [-1.619, 4.675, 2.296], [-4.858, -0.935, 2.296], [-6.478, 1.87, 2.296], [-1.619, -0.935, 2.296], [-3.239, 1.87, 2.296], [-4.858, 4.675, 2.296], [-4.858, -2.805, 2.929], [-6.478, 0.0, 2.929], [-3.239, 0.0, 2.929], [-4.858, 2.805, 2.929], [0.0, 0.0, 2.929], [-1.619, 2.805, 2.929], [-3.239, 5.61, 2.929], [-4.857, -2.807, 4.919], [-6.483, -0.002, 4.925], [-3.235, 0.001, 4.917], [-4.868, 2.804, 4.91], [-0.003, 0.0, 4.921], [-1.624, 2.811, 4.92], [-3.242, 5.609, 4.934], [-6.483, -3.737, 5.508], [-1.62, 4.673, 5.532], [-4.855, -0.936, 5.505], [-6.48, 1.87, 5.518], [-1.62, -0.931, 5.523], [-3.25, 1.874, 5.504], [-4.865, 4.662, 5.523], [-4.84, -0.935, 7.502], [-6.48, 1.87, 7.516], [-6.49, -3.727, 7.507], [-4.872, 4.64, 7.527], [-3.269, 1.88, 7.494], [-1.615, -0.923, 7.535], [-1.619, 4.672, 7.551], [-3.246, 0.03, 8.103], [-3.27, 5.607, 8.052], [-1.65, 2.77, 8.097], [-8.076, 2.825, 8.101], [-6.449, 0.005, 8.084], [-4.869, 2.778, 8.179], [-4.864, -2.803, 8.091], [-3.207, 0.062, 10.1], [-1.701, 2.787, 10.107], [-3.267, 5.618, 10.102], [-1.624, 4.669, 10.419], [-6.462, -5.55, 10.117], [-4.9, 2.73, 10.178], [-6.45, -0.028, 10.101], [-1.604, -0.911, 10.51], [-3.268, 1.88, 10.969], [-4.853, -2.794, 10.078], [-4.899, 4.646, 10.746], [-6.489, -3.682, 10.764], [-4.822, -0.947, 10.762], [-6.525, 1.826, 10.858], [-7.641, 1.343, 13.329], [-4.037, -0.387, 13.239], [-4.672, 4.253, 13.324], [-6.861, -3.036, 13.323], [-3.05, 2.097, 13.75], [-3.682, 6.56, 14.417], [-6.34, -0.706, 14.66], [-6.913, 3.619, 14.706], [-4.498, -2.429, 16.024], [-2.336, 4.393, 15.709], [-5.303, 1.656, 15.83], [-1.365, 0.452, 15.81], [-3.678, 6.428, 17.35], [-7.017, 3.624, 17.484], [-2.971, 2.179, 17.267], [-6.151, -0.585, 17.472], [-7.804, 1.276, 18.818], [-4.537, 4.07, 18.801], [-7.054, -2.926, 18.856], [-3.686, -0.117, 18.882], [-3.735, 6.383, 20.264], [-7.011, 3.613, 20.293], [-2.96, 2.234, 20.271], [-6.173, -0.578, 20.254]]}, "structure_relaxed_in_r2scan": {"lattice_angstrom": [[-1.619, 8.415, 0.0], [-6.478, -5.61, 0.0], [-1.31, 0.318, 37.167]], "species": ["Sn", "Sn", "Sn", "Sn", "Au", "Au", "Au", "Au", "Sn", "Sn", "Sn", "Sn", "O", "O", "O", "O", "O", "O", "O", "Zn", "Zn", "Zn", "Zn", "Zn", "Zn", "Zn", "O", "O", "O", "O", "O", "O", "O", "Zn", "Zn", "Zn", "Zn", "Zn", "Zn", "Zn", "O", "O", "O", "O", "O", "O", "O", "Zn", "Zn", "Zn", "Zn", "Zn", "Zn", "Zn", "O", "O", "O", "O", "O", "O", "O", "Zn", "Zn", "Zn", "Zn", "Zn", "Zn", "Zn", "O", "O", "O", "O", "O", "O", "O", "Zn", "Zn", "Zn", "Zn", "Zn", "Zn", "Zn", "O", "O", "O", "O", "O", "O", "O", "Zn", "Zn", "Zn", "Zn", "Zn", "Zn", "Zn", "O", "O", "O", "O", "O", "O", "O", "Zn", "Zn", "Zn", "Zn", "Zn", "Zn", "Zn", "O", "O", "O", "O", "O", "O", "O", "Zn", "Zn", "Zn", "Zn", "Zn", "Zn", "Zn", "O", "O", "O", "Zn", "O", "O", "O", "Zn", "Zn", "O", "Zn", "Zn", "Zn", "Zn", "Sn", "Sn", "Sn", "Sn", "Au", "Au", "Au", "Au", "Sn", "Sn", "Sn", "Sn", "Au", "Au", "Au", "Au", "Sn", "Sn", "Sn", "Sn", "Au", "Au", "Au", "Au"], "cartesian_positions_angstrom": [[-8.113, 2.82, -15.617], [-7.323, -1.368, -15.538], [-3.994, 1.447, -15.493], [-4.852, 5.564, -15.54], [-4.853, -0.924, -14.114], [-1.578, 1.987, -13.916], [-2.544, 6.011, -13.923], [-5.605, 3.211, -13.93], [-5.502, -3.232, -12.911], [-6.553, 0.802, -12.919], [-2.514, -0.329, -12.917], [-3.252, 3.731, -12.324], [-3.132, -0.101, -10.841], [-4.991, -2.846, -10.838], [-6.45, 0.141, -10.85], [-1.759, 2.926, -10.698], [-0.002, -0.008, -10.647], [-3.279, 5.414, -10.709], [-4.678, 2.86, -10.696], [-4.86, -0.932, -10.279], [-6.682, -3.774, -10.151], [-1.523, 4.763, -10.04], [-4.987, 4.708, -10.032], [-3.204, 1.736, -10.035], [-6.4, 2.059, -10.144], [-1.494, -1.106, -10.147], [-4.86, -0.935, -8.273], [-6.512, -3.725, -8.163], [-1.584, 4.7, -8.089], [-3.233, 1.824, -8.085], [-4.898, 4.691, -8.084], [-6.445, 1.891, -8.159], [-1.617, -0.977, -8.161], [-4.842, 2.807, -7.494], [-3.242, 5.592, -7.492], [-4.916, -2.775, -7.525], [-6.478, -5.611, -7.566], [-6.424, 0.033, -7.523], [-1.63, 2.815, -7.497], [-3.238, -0.067, -7.523], [-4.872, -2.796, -5.546], [-6.464, 0.007, -5.545], [-3.24, -0.016, -5.545], [-4.856, 2.807, -5.519], [-0.0, -0.0, -5.567], [-1.623, 2.806, -5.521], [-3.238, 5.606, -5.518], [-6.481, -3.749, -4.912], [-1.608, 4.679, -4.91], [-4.858, -0.935, -4.899], [-6.484, 1.877, -4.912], [-1.61, -0.933, -4.912], [-3.24, 1.857, -4.911], [-4.869, 4.682, -4.911], [-6.478, -3.74, -2.929], [-1.619, 4.675, -2.929], [-4.858, -0.935, -2.929], [-6.478, 1.87, -2.929], [-1.619, -0.935, -2.929], [-3.239, 1.87, -2.929], [-4.858, 4.675, -2.929], [-4.858, -2.805, -2.296], [-6.478, 0.0, -2.296], [-3.239, 0.0, -2.296], [-4.858, 2.805, -2.296], [0.0, 0.0, -2.296], [-1.619, 2.805, -2.296], [-3.239, 5.61, -2.296], [-4.858, -2.805, -0.316], [-6.478, 0.0, -0.316], [-3.239, 0.0, -0.316], [-4.858, 2.805, -0.316], [0.0, 0.0, -0.316], [-1.619, 2.805, -0.316], [-3.239, 5.61, -0.316], [-6.478, -3.74, 0.316], [-1.619, 4.675, 0.316], [-4.858, -0.935, 0.316], [-6.478, 1.87, 0.316], [-1.619, -0.935, 0.316], [-3.239, 1.87, 0.316], [-4.858, 4.675, 0.316], [-6.478, -3.74, 2.296], [-1.619, 4.675, 2.296], [-4.858, -0.935, 2.296], [-6.478, 1.87, 2.296], [-1.619, -0.935, 2.296], [-3.239, 1.87, 2.296], [-4.858, 4.675, 2.296], [-4.858, -2.805, 2.929], [-6.478, 0.0, 2.929], [-3.239, 0.0, 2.929], [-4.858, 2.805, 2.929], [0.0, 0.0, 2.929], [-1.619, 2.805, 2.929], [-3.239, 5.61, 2.929], [-4.857, -2.809, 4.908], [-6.482, -0.002, 4.912], [-3.233, 0.001, 4.903], [-4.867, 2.803, 4.898], [-0.002, 0.001, 4.908], [-1.625, 2.81, 4.907], [-3.242, 5.608, 4.919], [-6.483, -3.737, 5.522], [-1.621, 4.674, 5.544], [-4.853, -0.935, 5.516], [-6.479, 1.871, 5.53], [-1.619, -0.932, 5.535], [-3.249, 1.873, 5.516], [-4.863, 4.662, 5.536], [-4.834, -0.933, 7.494], [-6.481, 1.871, 7.509], [-6.494, -3.726, 7.501], [-4.869, 4.639, 7.52], [-3.268, 1.877, 7.486], [-1.611, -0.927, 7.524], [-1.62, 4.67, 7.54], [-3.237, 0.028, 8.134], [-3.268, 5.607, 8.09], [-1.654, 2.773, 8.131], [-8.078, 2.827, 8.132], [-6.447, 0.002, 8.105], [-4.868, 2.774, 8.206], [-4.862, -2.802, 8.113], [-3.177, 0.056, 10.108], [-1.718, 2.794, 10.121], [-3.265, 5.615, 10.111], [-1.616, 4.678, 10.487], [-6.458, -5.537, 10.122], [-4.905, 2.715, 10.184], [-6.438, -0.041, 10.096], [-1.58, -0.918, 10.602], [-3.276, 1.867, 10.986], [-4.844, -2.795, 10.08], [-4.9, 4.634, 10.777], [-6.486, -3.664, 10.789], [-4.8, -0.948, 10.784], [-6.535, 1.815, 10.87], [-7.681, 1.306, 13.323], [-4.074, -0.39, 13.264], [-4.649, 4.264, 13.35], [-6.894, -3.044, 13.336], [-3.076, 2.074, 13.785], [-3.709, 6.591, 14.473], [-6.373, -0.73, 14.684], [-6.924, 3.605, 14.66], [-4.521, -2.474, 15.996], [-2.377, 4.367, 15.696], [-5.334, 1.656, 15.822], [-1.358, 0.452, 15.858], [-3.697, 6.404, 17.351], [-6.991, 3.614, 17.454], [-2.993, 2.181, 17.279], [-6.124, -0.553, 17.458], [-7.808, 1.307, 18.794], [-4.516, 4.09, 18.784], [-7.044, -2.897, 18.782], [-3.657, -0.08, 18.881], [-3.734, 6.406, 20.248], [-6.976, 3.613, 20.267], [-2.925, 2.27, 20.268], [-6.148, -0.55, 20.244]]}}, {"contact_face": "(10-10)", "contact_strains_percent": [0.0, -0.8], "area_angstrom2": 72.7, "formula": "Au18O72Sn22Zn72", "electron_barrier_eV": 0.02, "hole_barrier_eV": 2.48, "interface_energy_J_per_m2": 1.11, "rough_electron_barrier_at_the_opposite_face_eV": 0.17, "k_mesh": [6, 2, 1], "largest_force_eV_per_angstrom": 0.09, "relaxation_settled": true, "thickest_mixed_layer_angstrom": 1.9, "contact_atoms": 40, "contact_atoms_over_3.6_angstrom_from_the_semiconductors": 22, "structure_from_the_learned_potential": {"lattice_angstrom": [[0.0, 5.61, 0.0], [-12.955, 0.0, 0.0], [-4.312, 2.135, 36.409]], "species": ["Au", "Au", "Au", "Sn", "Au", "Au", "Au", "Sn", "Sn", "Sn", "Sn", "Sn", "Sn", "Sn", "O", "O", "O", "O", "O", "O", "O", "O", "Zn", "Zn", "Zn", "Zn", "Zn", "Zn", "Zn", "Zn", "O", "O", "O", "O", "O", "O", "O", "O", "Zn", "Zn", "Zn", "Zn", "Zn", "Zn", "Zn", "Zn", "O", "O", "O", "O", "O", "O", "O", "O", "Zn", "Zn", "Zn", "Zn", "Zn", "Zn", "Zn", "Zn", "O", "O", "O", "O", "O", "O", "O", "O", "Zn", "Zn", "Zn", "Zn", "Zn", "Zn", "Zn", "Zn", "O", "O", "O", "O", "O", "O", "O", "O", "Zn", "Zn", "Zn", "Zn", "Zn", "Zn", "Zn", "Zn", "O", "O", "O", "O", "O", "O", "O", "O", "Zn", "Zn", "Zn", "Zn", "Zn", "Zn", "Zn", "Zn", "O", "O", "O", "O", "O", "O", "O", "O", "Zn", "Zn", "Zn", "Zn", "Zn", "Zn", "Zn", "Zn", "Zn", "Zn", "O", "O", "O", "O", "Zn", "O", "O", "Zn", "O", "O", "Zn", "Zn", "Zn", "Zn", "Zn", "Zn", "O", "Zn", "O", "O", "Zn", "O", "O", "O", "O", "O", "Zn", "Zn", "Zn", "Sn", "Zn", "Sn", "Au", "Au", "Au", "Au", "Au", "Au", "Sn", "Sn", "Sn", "Sn", "Sn", "Sn", "Au", "Au", "Au", "Au", "Au", "Au", "Sn", "Sn", "Sn", "Sn", "Sn", "Sn"], "cartesian_positions_angstrom": [[-7.012, 2.789, -16.137], [-2.743, 3.078, -15.596], [-0.344, 1.337, -15.83], [-10.87, 2.663, -15.046], [-0.128, 4.201, -15.744], [-4.731, 1.157, -15.421], [-8.784, 4.505, -14.69], [-6.421, 5.539, -13.058], [-4.697, 2.865, -12.996], [-3.213, 5.599, -12.963], [-10.105, 0.457, -12.946], [-7.926, 2.568, -12.954], [-1.387, 2.755, -12.962], [-0.056, 5.544, -12.97], [-9.744, 0.044, -10.846], [-8.069, 2.819, -10.794], [-4.834, 2.794, -10.776], [-3.245, 5.599, -10.753], [-6.482, 5.601, -10.813], [-1.604, 2.795, -10.747], [-0.024, 5.604, -10.768], [-11.328, 2.806, -10.734], [-8.136, 4.704, -10.165], [-6.458, 1.856, -10.115], [-9.75, 1.931, -10.12], [-11.345, 4.624, -10.151], [-4.877, 4.665, -10.102], [-3.213, 1.864, -10.094], [-12.882, 1.88, -10.12], [-1.615, 4.659, -10.082], [-8.102, 4.683, -8.202], [-6.472, 1.871, -8.163], [-4.867, 4.674, -8.15], [-9.695, 1.874, -8.156], [-3.24, 1.866, -8.139], [-11.329, 4.688, -8.17], [-1.624, 4.67, -8.132], [-0.001, 1.864, -8.142], [-11.33, 2.811, -7.526], [-6.494, 5.609, -7.509], [-8.092, 2.82, -7.515], [-9.719, 5.616, -7.515], [-12.945, 5.608, -7.503], [-4.857, 2.802, -7.494], [-1.609, 2.793, -7.493], [-3.244, 5.604, -7.491], [-9.713, 0.003, -5.549], [-11.331, 2.808, -5.554], [-6.483, 0.002, -5.55], [-8.094, 2.812, -5.552], [-3.244, -0.0, -5.534], [-4.862, 2.806, -5.538], [0.002, 0.0, -5.538], [-1.619, 2.805, -5.532], [-11.333, 4.674, -4.9], [0.008, 1.871, -4.9], [-8.101, 4.676, -4.896], [-9.716, 1.873, -4.903], [-4.865, 4.676, -4.895], [-6.483, 1.87, -4.897], [-1.617, 4.676, -4.896], [-3.239, 1.871, -4.894], [-11.336, 4.675, -2.929], [0.0, 1.87, -2.929], [-8.097, 4.675, -2.929], [-9.716, 1.87, -2.929], [-4.858, 4.675, -2.929], [-6.478, 1.87, -2.929], [-1.619, 4.675, -2.929], [-3.239, 1.87, -2.929], [-9.716, 0.0, -2.296], [-11.336, 2.805, -2.296], [-6.478, 0.0, -2.296], [-8.097, 2.805, -2.296], [-3.239, 0.0, -2.296], [-4.858, 2.805, -2.296], [0.0, 0.0, -2.296], [-1.619, 2.805, -2.296], [-9.716, 0.0, -0.316], [-11.336, 2.805, -0.316], [-6.478, 0.0, -0.316], [-8.097, 2.805, -0.316], [-3.239, 0.0, -0.316], [-4.858, 2.805, -0.316], [0.0, 0.0, -0.316], [-1.619, 2.805, -0.316], [-11.336, 4.675, 0.316], [0.0, 1.87, 0.316], [-8.097, 4.675, 0.316], [-9.716, 1.87, 0.316], [-4.858, 4.675, 0.316], [-6.478, 1.87, 0.316], [-1.619, 4.675, 0.316], [-3.239, 1.87, 0.316], [-11.336, 4.675, 2.296], [0.0, 1.87, 2.296], [-8.097, 4.675, 2.296], [-9.716, 1.87, 2.296], [-4.858, 4.675, 2.296], [-6.478, 1.87, 2.296], [-1.619, 4.675, 2.296], [-3.239, 1.87, 2.296], [-9.716, 0.0, 2.929], [-11.336, 2.805, 2.929], [-6.478, 0.0, 2.929], [-8.097, 2.805, 2.929], [-3.239, 0.0, 2.929], [-4.858, 2.805, 2.929], [0.0, 0.0, 2.929], [-1.619, 2.805, 2.929], [-9.707, -0.007, 4.914], [-11.338, 2.806, 4.918], [-6.463, 0.0, 4.92], [-8.077, 2.798, 4.919], [-3.252, 0.001, 4.917], [-4.863, 2.809, 4.929], [-0.01, -0.002, 4.924], [-1.638, 2.808, 4.914], [-11.334, 4.68, 5.503], [-0.019, 1.878, 5.494], [-8.078, 4.671, 5.506], [-9.706, 1.87, 5.487], [-4.857, 4.671, 5.555], [-6.465, 1.857, 5.55], [-1.642, 4.674, 5.514], [-3.25, 1.863, 5.528], [-9.674, 0.011, 8.056], [-11.34, 2.792, 8.014], [-1.656, 4.678, 7.513], [-6.459, 1.833, 7.559], [-3.241, 1.848, 7.526], [-4.85, 4.662, 7.564], [-0.031, 5.626, 8.02], [-9.706, 1.879, 7.481], [-0.041, 1.9, 7.495], [-8.084, 2.804, 8.091], [-11.329, 4.695, 7.51], [-8.071, 4.668, 7.498], [-1.659, 2.821, 8.121], [-6.475, -0.039, 8.189], [-4.843, 2.788, 8.139], [-3.249, 0.003, 8.184], [-9.719, 1.905, 10.724], [-0.02, 1.896, 10.715], [0.002, 5.637, 10.012], [-11.324, 4.701, 10.406], [-8.094, 2.799, 10.078], [-1.703, 2.866, 10.144], [-8.159, 4.611, 10.901], [-6.508, -0.093, 10.2], [-4.81, 2.754, 10.143], [-3.228, 0.027, 10.199], [-11.357, 2.811, 10.024], [-9.685, 0.024, 10.064], [-6.502, 1.812, 10.711], [-4.88, 4.653, 10.942], [-1.523, 4.732, 10.924], [-3.211, 1.864, 11.276], [-8.997, 0.665, 13.024], [-11.362, 1.982, 13.092], [-1.022, 0.859, 12.944], [-4.811, 0.618, 13.299], [-7.037, 2.214, 13.208], [-4.543, 3.464, 13.331], [-0.514, 3.703, 13.404], [-9.268, 3.795, 13.341], [-6.912, 4.864, 14.572], [-11.336, 5.028, 14.8], [-2.638, 4.979, 14.619], [-9.172, 2.176, 15.883], [-0.396, 2.116, 15.858], [-4.743, 2.079, 15.842], [-11.194, 0.755, 17.381], [-2.522, 0.726, 17.14], [-6.943, 0.714, 17.037], [-11.321, 3.549, 17.304], [-2.627, 3.496, 17.016], [-6.967, 3.485, 17.116], [-8.949, 4.963, 18.552], [-0.628, 4.79, 18.586], [-4.763, 4.916, 18.178], [-11.278, 2.124, 19.902], [-2.129, 2.058, 19.713], [-6.93, 2.104, 19.669]]}, "structure_relaxed_in_r2scan": {"lattice_angstrom": [[0.0, 5.61, 0.0], [-12.955, 0.0, 0.0], [-4.433, 1.94, 36.43]], "species": ["Au", "Au", "Au", "Sn", "Au", "Au", "Au", "Sn", "Sn", "Sn", "Sn", "Sn", "Sn", "Sn", "O", "O", "O", "O", "O", "O", "O", "O", "Zn", "Zn", "Zn", "Zn", "Zn", "Zn", "Zn", "Zn", "O", "O", "O", "O", "O", "O", "O", "O", "Zn", "Zn", "Zn", "Zn", "Zn", "Zn", "Zn", "Zn", "O", "O", "O", "O", "O", "O", "O", "O", "Zn", "Zn", "Zn", "Zn", "Zn", "Zn", "Zn", "Zn", "O", "O", "O", "O", "O", "O", "O", "O", "Zn", "Zn", "Zn", "Zn", "Zn", "Zn", "Zn", "Zn", "O", "O", "O", "O", "O", "O", "O", "O", "Zn", "Zn", "Zn", "Zn", "Zn", "Zn", "Zn", "Zn", "O", "O", "O", "O", "O", "O", "O", "O", "Zn", "Zn", "Zn", "Zn", "Zn", "Zn", "Zn", "Zn", "O", "O", "O", "O", "O", "O", "O", "O", "Zn", "Zn", "Zn", "Zn", "Zn", "Zn", "Zn", "Zn", "Zn", "Zn", "O", "O", "O", "O", "Zn", "O", "O", "Zn", "O", "O", "Zn", "Zn", "Zn", "Zn", "Zn", "Zn", "O", "Zn", "O", "O", "Zn", "O", "O", "O", "O", "O", "Zn", "Zn", "Zn", "Sn", "Zn", "Sn", "Au", "Au", "Au", "Au", "Au", "Au", "Sn", "Sn", "Sn", "Sn", "Sn", "Sn", "Au", "Au", "Au", "Au", "Au", "Au", "Sn", "Sn", "Sn", "Sn", "Sn", "Sn"], "cartesian_positions_angstrom": [[-7.282, 2.657, -15.764], [-2.968, 3.282, -15.554], [-0.643, 1.598, -15.93], [-11.555, 2.902, -14.451], [-0.414, 4.443, -15.996], [-4.862, 1.328, -15.625], [-9.401, 4.436, -15.292], [-6.457, 5.624, -12.942], [-4.844, 2.85, -13.042], [-3.246, 5.615, -13.005], [-9.934, 0.36, -13.0], [-8.126, 2.797, -12.998], [-1.6, 2.756, -12.961], [0.003, 5.53, -12.943], [-9.714, 0.013, -10.834], [-8.083, 2.811, -10.749], [-4.841, 2.797, -10.735], [-3.236, 5.585, -10.762], [-6.462, 5.608, -10.743], [-1.607, 2.775, -10.707], [-0.002, 5.58, -10.741], [-11.316, 2.787, -10.693], [-8.116, 4.684, -10.133], [-6.464, 1.882, -10.104], [-9.738, 1.891, -10.116], [-11.316, 4.614, -10.151], [-4.842, 4.652, -10.086], [-3.23, 1.846, -10.101], [-12.891, 1.87, -10.127], [-1.614, 4.648, -10.089], [-8.093, 4.676, -8.164], [-6.47, 1.868, -8.137], [-4.854, 4.671, -8.123], [-9.691, 1.858, -8.134], [-3.237, 1.855, -8.128], [-11.318, 4.678, -8.154], [-1.616, 4.664, -8.123], [0.006, 1.852, -8.13], [-11.325, 2.8, -7.54], [-6.48, 5.607, -7.51], [-8.09, 2.808, -7.513], [-9.713, 5.606, -7.507], [-12.936, 5.598, -7.514], [-4.848, 2.796, -7.501], [-1.605, 2.785, -7.511], [-3.228, 5.6, -7.492], [-9.71, -0.005, -5.531], [-11.328, 2.8, -5.548], [-6.476, -0.005, -5.536], [-8.091, 2.804, -5.536], [-3.235, -0.007, -5.521], [-4.855, 2.799, -5.528], [0.007, -0.008, -5.532], [-1.614, 2.797, -5.531], [-11.33, 4.664, -4.909], [0.011, 1.864, -4.912], [-8.094, 4.67, -4.903], [-9.714, 1.868, -4.91], [-4.857, 4.67, -4.904], [-6.476, 1.865, -4.905], [-1.61, 4.667, -4.906], [-3.231, 1.866, -4.904], [-11.336, 4.675, -2.929], [0.0, 1.87, -2.929], [-8.097, 4.675, -2.929], [-9.716, 1.87, -2.929], [-4.858, 4.675, -2.929], [-6.478, 1.87, -2.929], [-1.619, 4.675, -2.929], [-3.239, 1.87, -2.929], [-9.716, 0.0, -2.296], [-11.336, 2.805, -2.296], [-6.478, 0.0, -2.296], [-8.097, 2.805, -2.296], [-3.239, 0.0, -2.296], [-4.858, 2.805, -2.296], [0.0, 0.0, -2.296], [-1.619, 2.805, -2.296], [-9.716, 0.0, -0.316], [-11.336, 2.805, -0.316], [-6.478, 0.0, -0.316], [-8.097, 2.805, -0.316], [-3.239, 0.0, -0.316], [-4.858, 2.805, -0.316], [0.0, 0.0, -0.316], [-1.619, 2.805, -0.316], [-11.336, 4.675, 0.316], [0.0, 1.87, 0.316], [-8.097, 4.675, 0.316], [-9.716, 1.87, 0.316], [-4.858, 4.675, 0.316], [-6.478, 1.87, 0.316], [-1.619, 4.675, 0.316], [-3.239, 1.87, 0.316], [-11.336, 4.675, 2.296], [0.0, 1.87, 2.296], [-8.097, 4.675, 2.296], [-9.716, 1.87, 2.296], [-4.858, 4.675, 2.296], [-6.478, 1.87, 2.296], [-1.619, 4.675, 2.296], [-3.239, 1.87, 2.296], [-9.716, 0.0, 2.929], [-11.336, 2.805, 2.929], [-6.478, 0.0, 2.929], [-8.097, 2.805, 2.929], [-3.239, 0.0, 2.929], [-4.858, 2.805, 2.929], [0.0, 0.0, 2.929], [-1.619, 2.805, 2.929], [-9.698, -0.002, 4.9], [-11.334, 2.802, 4.902], [-6.452, -0.004, 4.907], [-8.071, 2.804, 4.906], [-3.228, -0.003, 4.908], [-4.841, 2.81, 4.912], [0.004, 0.002, 4.907], [-1.612, 2.81, 4.908], [-11.325, 4.678, 5.513], [0.0, 1.87, 5.538], [-8.074, 4.678, 5.527], [-9.703, 1.876, 5.505], [-4.838, 4.675, 5.561], [-6.453, 1.862, 5.537], [-1.612, 4.677, 5.548], [-3.226, 1.864, 5.535], [-9.693, 0.028, 8.098], [-11.326, 2.814, 8.1], [-1.602, 4.683, 7.531], [-6.432, 1.851, 7.518], [-3.214, 1.854, 7.512], [-4.821, 4.676, 7.549], [0.036, 5.604, 8.14], [-9.698, 1.896, 7.475], [-0.006, 1.873, 7.519], [-8.062, 2.803, 8.092], [-11.305, 4.686, 7.484], [-8.066, 4.687, 7.502], [-1.624, 2.815, 8.148], [-6.453, -0.013, 8.179], [-4.82, 2.796, 8.145], [-3.207, 0.008, 8.2], [-9.691, 1.955, 10.771], [0.016, 1.864, 10.765], [0.113, 5.588, 10.11], [-11.22, 4.664, 10.786], [-8.023, 2.792, 10.056], [-1.67, 2.836, 10.143], [-8.145, 4.647, 10.756], [-6.483, -0.057, 10.171], [-4.779, 2.767, 10.126], [-3.178, 0.025, 10.196], [-11.363, 2.812, 10.07], [-9.685, 0.099, 10.067], [-6.457, 1.832, 10.807], [-4.861, 4.67, 10.921], [-1.48, 4.716, 10.933], [-3.205, 1.874, 11.268], [-9.286, 0.628, 13.189], [-11.598, 1.934, 13.399], [-1.145, 0.925, 12.987], [-4.944, 0.662, 13.166], [-7.286, 2.159, 13.251], [-4.789, 3.495, 13.277], [-0.688, 3.797, 13.304], [-9.591, 3.769, 12.82], [-7.197, 4.826, 14.44], [-11.305, 4.814, 14.95], [-2.847, 5.009, 14.581], [-9.569, 2.15, 15.84], [-0.573, 2.101, 15.882], [-4.919, 2.072, 15.769], [-11.516, 0.714, 17.472], [-2.756, 0.754, 17.182], [-7.2, 0.692, 16.922], [-11.594, 3.496, 17.565], [-2.75, 3.53, 16.96], [-7.235, 3.454, 16.937], [-9.203, 4.928, 18.407], [-0.865, 4.874, 18.646], [-5.004, 4.873, 17.996], [-11.48, 1.843, 20.064], [-2.639, 2.297, 19.696], [-7.261, 2.03, 19.534]]}}], "notes_on_the_results": {"notes": ["at electron barriers under 0.37 eV the Fermi level is inside r²SCAN's own conduction band, whose electrons may hold the barrier up", "in 1 of its 2 cells the two crystals have mixed, so the interface isn't abrupt: the barrier there is that of the mixed layer found, and not of the contact's own crystal and face, and the interface energy includes the heat of that reaction, as far as this thin cell and short search let it go", "the search could add or remove atoms at the chemical potentials given, as if from a reservoir, and the interface energy includes what that gained; had the two crystals been their only source, with pure elements left over, the same cells would give 1.08 J/m², or less if those elements reacted in turn"]}, "run_times": ["structure search with the learned potential PET-MAD, 2 runs (162 to 184 atoms): 773 to 980 s each on 16 vCPUs (AMD EPYC).", "r²SCAN relaxation in our DFT code, 2 runs (162 to 184 atoms): 122 to 762 s each on 16 vCPUs (AMD EPYC, Intel Xeon).", "r²SCAN single point in our DFT code (162 atoms): 802 s on 16 vCPUs (AMD EPYC).", "r²SCAN single point in our DFT code (184 atoms): 267 s on 16 vCPUs (AMD EPYC)."]}